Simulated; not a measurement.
{"property": "capture of carriers at a defect's level", "host": "diamond", "formula": "C", "space_group": "Fd-3m", "defect": "B on a site of C next to Si on a site of C", "symbol": "B_C–Si_C", "level": "(+1/0)", "series": ["Capture at the levels of B_C–Si_C in diamond", "Capture at the (+1/0) level of B_C in diamond, alone and with a neighbouring defect", "Capture at the (+1/0) level of Si_C in diamond, alone and with a neighbouring defect"], "method": "Every value is calculated by DFT, and not measured, in our plane-wave PAW DFT code. Each is under its method's name: the screened hybrid HSE06; DD-r²SCAN, which is r²SCAN with a share of 1/ε∞ = 0.173 of unscreened exact exchange; the middle-range hybrid HISS; or plain r²SCAN, whose gap is too narrow. The cell has 216 sites, on r²SCAN's lattice, with a shifted 2×2×2 k-mesh and smooth cutoffs centred on 390 eV (HSE06, DD-r²SCAN, HISS and r²SCAN). Each charge's start came from a search of many sites, shapes and spins in r²SCAN and HSE06, on an earlier build. HSE06 relaxed those starts. To find two states that a downhill path joins, one charge's structure is then given the other charge and relaxed. Each method relaxed both states at those spins, and followed each along the line through the minima, with closed shells kept unpolarised. Lower electronic states were searched for at both minima's structures, and not at the other points. The points take a looser SCF tolerance than the default, which moved a test's energy by under 0.2 meV. Where the carrier leaves its orbital on the defect, the difference of the two curves is extended as a straight line. Levels have Kumagai and Oba's correction (Phys. Rev. B 89, 195205), and count from that method's own band edges. Cross-sections follow Alkauskas, Yan and Van de Walle (Phys. Rev. B 90, 075202), on each method's anharmonic curves. All take HSE06's electron–phonon coupling with the bands within 26 meV of the edge, uncorrected for the cell's charge, and a point charge's Sommerfeld factor at HSE06's harmonic mean mass. That analysis is by our own code. There is no spin–orbit coupling, dispersion term, vibrational entropy or narrowing of the gap by vibrations.", "lab_check": {"result": "This kind missed most of the marks that were set before it was compared with measurements. Only its levels passed. The figures are HSE06's, mostly for Si, Ge and GaN, and no gate oxide or silicon nitride was checked.", "levels": "Passed in HSE06 and DD-r²SCAN, and missed in the other two. 55 of 57 were found, and missed by 0.13 eV on average (10% of the gap), and by up to 0.67. DD-r²SCAN's missed by 0.13, HISS's by 0.18 and r²SCAN's by 0.28. Differences within a host missed by 0.14 eV, which is 90% of their mean size, though those over 0.2 eV had the right sign in 93% of pairs. The only three in oxides (Ga₂O₃ and ZnO) were all about 0.4 eV too shallow (34 to 71% of their depth). HSE06's gaps of GaN and AlN are 8% too narrow, and the other hybrids' 5 to 16% too wide. Oxides' gaps may be further off.", "relaxation_energies": "Missed. 20 were too large by 0.17 eV on average (53% of the measured mean), as an offset and not a factor, and the other hybrids' were larger still. In GaN about 0.07 eV of that comes from how the measured ones are defined. Changes within a host were good to 28%, and those over 0.1 eV had the right sign in 96% of pairs. Ten phonon energies were 37% too low, largely as they leave out the ions beyond the cell.", "light": "Missed. All 16 energies were too low, by 0.45 eV on average (17%; DD-r²SCAN's missed by 12% and HISS's by 11%) and by up to 1.3 in ZnO, though changes over 0.2 eV within a host all had the right sign. Ten widths in GaN were within 11% on average, but their order was unreliable.", "cross_sections": "Missed badly. 30 of 44 got a value. The 16 that release under three times their relaxation energy were off by a median factor of 10, and by up to 10⁵. The other 14 were off by a median factor of about 6,000, and by up to 10¹⁰ or more, nearly all too low, as were all 7 at attractive centres.", "barriers": "Missed. The cross-sections' own had a value for only 11, which missed by 0.02 eV on average, or as much as their size. Of the 16 classical barriers on the curves, 8 were under 0.1 eV, and the rest were 0.12 to 2.3 eV. So a high barrier or a small cross-section here doesn't show that the real capture is slow."}, "known_error": "A random sample, of 69 levels of 25 defects, was repeated in HSE06 in a cell about twice as large, at one k-point. In gaps over 2 eV the levels moved by 0.3% of the gap on average, the relaxation energies by 1.5% of their mean and the barriers by 5% of theirs. In narrower gaps those were 1.3%, 7% and 27%, the last mostly in a few cases. Cross-sections typically moved under twofold, but at worst by over 10⁵ (in Ge). By the later, fuller set of those repeats, about one in nine distances between the minima, and one in seven Huang–Rhys factors, moved by 10% or more. Searching 26 crossings in all coordinates changed their barriers by about 20% of their mean, and lowered 5 by over 0.1 eV. In a small cell, VASP's HSE06 repeated 172 sums of the two relaxation energies to 0.3% of their mean in the wider gaps, and to 0.5% in the narrower. In one more it ended in another electronic state, and was 55% higher. A barrier that rests on an extended curve is rough. Searching 61 defects again, with three times the random moves, found a lower state at 7 of their 183 stable charges (4%).", "definitions": "Q is the mass-weighted distance along the straight line from the higher charge's minimum (x = 0) to the lower's (x = 1). A charge's relaxation energy is its energy at the other's structure above its own minimum. Its phonon energy is from the cell's curvature along Q about that minimum, and its Huang–Rhys factor counts the phonons in its relaxation. A barrier on the curves is the least classical energy at which the two states meet, with the carrier at its band's edge. Tunnelling or a crossing off the line can make a real activation energy far lower, and a repulsive centre's field adds to it. Marcus's is (released − λ)²/4λ, for the mean relaxation energy λ, where the two are within twofold. A capture is inverted if it releases more than the final charge's relaxation energy. Light's energies are vertical ones, between the level and that band's edge. They're given where they lie in the gap and both charges keep the carrier on the defect, and don't show that it glows. A width is at half height, for a Gaussian. It takes one vibration along the line for all those in the cell, and so is narrower than they would give wherever soft and stiff ones both take part. A cross-section is for direct capture by many phonons alone, into one final structure, and is the coefficient over √(3kT/m), with the density-of-states mass. It leaves out capture through excited or hydrogen-like states, other vibrations, Auger capture and light, so a real one can be far larger. The carrier is taken to be in its band, though many oxides trap holes by themselves. A host's atom between the sites, with an empty site beside it, has sometimes just swung aside by about 1 Å, with its bonds whole. A small v is a vacancy.", "notes_with_values_in_HSE06_unless_they_name_another_method": ["Some of these results are doubtful; see the notes after them."], "band_gap_eV": {"HSE06": 5.29, "DD-r²SCAN": 5.59, "HISS": 6.02, "r²SCAN": 4.36}, "level_above_valence_band_eV": {"HSE06": 0.32, "DD-r²SCAN": 0.37, "HISS": 0.46, "r²SCAN": -0.04}, "distance_between_the_minima_u½Å": {"HSE06": 0.57, "DD-r²SCAN": 0.54, "HISS": 0.61, "r²SCAN": 0.44}, "longest_move_of_an_atom_Å": {"HSE06": 0.12, "DD-r²SCAN": 0.11, "HISS": 0.14, "r²SCAN": 0.09}, "states": [{"charge": 1, "net_spin_μB": 0, "structure_in_HSE06": "One B lies 0.43 Å from a 4-fold site of C, with 3 C at 1.53 Å and 1 Si at 1.93 Å. One Si lies on a 4-fold site of C, with 3 C at 1.73 Å and 1 B at 1.93 Å. Those two atoms are 1.93 Å apart.", "relaxation_energy_eV": {"HSE06": 0.37, "DD-r²SCAN": 0.35, "HISS": 0.47, "r²SCAN": 0.21}, "phonon_energy_meV": {"HSE06": 96, "DD-r²SCAN": 98, "HISS": 101, "r²SCAN": 96}, "Huang_Rhys_factor": {"HSE06": 3.8, "DD-r²SCAN": 3.5, "HISS": 4.6, "r²SCAN": 2.2}}, {"charge": 0, "net_spin_μB": 1, "structure_in_HSE06": "One B lies 0.31 Å from a 4-fold site of C, with 3 C at 1.54 Å and 1 Si at 1.83 Å. One Si lies on a 4-fold site of C, with 3 C at 1.73 Å and 1 B at 1.83 Å. Those two atoms are 1.83 Å apart.", "relaxation_energy_eV": {"HSE06": 0.48, "DD-r²SCAN": 0.46, "HISS": 0.58, "r²SCAN": 0.31}, "phonon_energy_meV": {"HSE06": 115, "DD-r²SCAN": 118, "HISS": 119, "r²SCAN": 117}, "Huang_Rhys_factor": {"HSE06": 4.2, "DD-r²SCAN": 3.9, "HISS": 4.9, "r²SCAN": 2.6}}], "electron_capture": {"reaction": "B_C–Si_C(+1) + e⁻ → B_C–Si_C(0)", "centre": "attractive", "energy_released_eV": {"HSE06": 4.97, "DD-r²SCAN": 5.21, "HISS": 5.56, "r²SCAN": 4.39}, "barrier_rests_on_an_extended_curve_in": "HSE06, DD-r²SCAN and HISS", "barrier_on_the_curves_eV": {"HSE06": "over 2.5", "DD-r²SCAN": "over 2.5", "HISS": "over 2.5", "r²SCAN": "over 2.5"}, "Marcus's_barrier_eV": {"HSE06": "over 2.5", "DD-r²SCAN": "over 2.5", "HISS": "over 2.5", "r²SCAN": "over 2.5"}, "emitted_light_eV": {"HSE06": 4.5, "DD-r²SCAN": 4.76, "HISS": 4.98, "r²SCAN": 4.09}, "its_width_at_0_K_eV": {"HSE06": 0.56, "DD-r²SCAN": 0.55, "HISS": 0.62, "r²SCAN": 0.47}, "absorbed_light_that_frees_the_carrier_eV": {"DD-r²SCAN": 5.56}, "doubts_on_the_cross_section": "In HSE06 the capture releases over three times its relaxation energy, where one vibration gives far too little, and other routes usually take over. An attractive centre often captures much faster through its hydrogen-like states.", "direct_multiphonon_cross_section_at_300_K_cm²": {"HSE06": "under 1e-24", "DD-r²SCAN": "under 1e-24", "HISS": "under 1e-24", "r²SCAN": "under 1e-24"}, "in_HSE06": {"coupling_eV_per_u½Å": 0.064, "coupling_taken_at": "B_C–Si_C(0)", "Sommerfeld_factor_at_300_K": 17.0}}, "hole_capture": {"reaction": "B_C–Si_C(0) + h⁺ → B_C–Si_C(+1)", "centre": "neutral", "energy_released_eV": {"HSE06": 0.32, "DD-r²SCAN": 0.37, "HISS": 0.46, "r²SCAN": -0.04}, "barrier_on_the_curves_eV": {"HSE06": 0.0, "DD-r²SCAN": 0.0, "HISS": 0.0, "r²SCAN": 0.09}, "Marcus's_barrier_eV": {"HSE06": 0.01, "DD-r²SCAN": 0.0, "HISS": 0.0, "r²SCAN": 0.08}, "absorbed_light_that_frees_the_carrier_eV": {"HSE06": 0.8, "DD-r²SCAN": 0.83, "HISS": 1.04, "r²SCAN": 0.27}, "direct_multiphonon_cross_section_at_300_K_cm²": {"HSE06": 3e-14, "DD-r²SCAN": 3.2e-14, "HISS": 3.2e-14, "r²SCAN": 1.8e-15}, "its_range_among_the_hybrids_in_decades": 0.0, "in_HSE06": {"coupling_eV_per_u½Å": 0.25, "coupling_taken_at": "B_C–Si_C(+1)", "Sommerfeld_factor_at_300_K": 1.0, "coefficient_at_300_K_cm³_per_s": 4.5e-07, "cross_section_cm²": {"150 K": 4.3e-14, "450 K": 2.4e-14}, "its_activation_energy_near_300_K_eV": -0.01}}, "agreement_between_methods": {"the_level_lies": {"in the gap's lower half": "HSE06, DD-r²SCAN and HISS", "outside the gap": "r²SCAN"}, "the_lower_barrier_on_the_curves_is": {"the hole's": "HSE06, DD-r²SCAN, HISS and r²SCAN"}, "the_electron's_capture_is": {"inverted": "HSE06, DD-r²SCAN, HISS and r²SCAN"}, "the_hole's_capture_is": {"not inverted": "HSE06, HISS and r²SCAN", "inverted": "DD-r²SCAN"}, "range_of_λ_among_the_hybrids_as_percent_of_its_mean": 28}, "atoms_in_HSE06": {"orbital_that_takes_the_carrier": "By Löwdin's projections at x = 0.5 and one k-point, which can make like atoms differ, it has 27% on B1 (mostly p) and 17% on Si1 (mostly p), and 5% on the half of the atoms that is furthest from the defect.", "bonds_and_near_distances_that_change_most_Å_from_+1_to_0": ["B1–Si1 1.927 → 1.834", "C8–C2 1.604 → 1.548", "C7–C3 1.604 → 1.548", "C9–C1 1.604 → 1.548", "C6–C11 1.546 → 1.529", "C4–C10 1.546 → 1.529"], "columns": "atom | place at x = 0, in Å from the defect's middle | move to x = 1, in Å | moments at x = 0 and 1, in μB", "nearest_atoms": ["B1 | 0.56 -0.56 0.56 | -0.07 0.07 -0.07 | 0.00 0.23", "Si1 | -0.56 0.56 -0.56 | -0.02 0.02 -0.02 | 0.00 0.20", "C1 | 1.22 -1.22 -0.66 | 0.03 -0.03 0.03 | 0.00 0.05", "C2 | -0.66 -1.22 1.22 | 0.03 -0.03 0.03 | 0.00 0.05", "C3 | 1.22 0.66 1.22 | 0.03 -0.03 0.03 | 0.00 0.05", "C4 | -1.55 -0.45 -1.55 | -0.01 0.01 -0.01 | 0.00 0.02", "C5 | -1.55 1.55 0.45 | -0.01 0.01 -0.01 | 0.00 0.02", "C6 | 0.45 1.55 -1.55 | -0.01 0.01 -0.01 | 0.00 0.02", "C7 | 2.11 -0.32 2.11 | 0.00 0.02 0.00 | 0.00 0.04", "C8 | 0.32 -2.11 2.11 | -0.02 0.00 0.00 | 0.00 0.04", "C9 | 2.11 -2.11 0.32 | 0.00 0.00 -0.02 | 0.00 0.04", "C10 | -2.38 0.57 -2.38 | -0.01 0.00 -0.01 | 0.00 0.01", "C11 | -0.57 2.38 -2.38 | 0.00 0.01 -0.01 | 0.00 0.01"]}, "curves_in_HSE06": {"columns": "x | Q in u½Å | the cell's energy in eV above its own minimum, of B_C–Si_C(+1) | of B_C–Si_C(0). Brackets mark a point that the curve leaves out, as one charge's electrons are changing their state there or before it, and a dash one that wasn't obtained.", "points": ["-2.80 | -1.60 | 2.578 | (5.378)", "-2.02 | -1.15 | 1.386 | 3.686", "-1.30 | -0.74 | 0.592 | 2.281", "-0.62 | -0.35 | 0.137 | 1.196", "0.00 | 0.00 | 0.000 | 0.479", "0.25 | 0.14 | 0.023 | 0.275", "0.50 | 0.29 | 0.091 | 0.124", "0.75 | 0.43 | 0.206 | 0.032", "1.00 | 0.57 | 0.368 | 0.000", "1.53 | 0.87 | 0.862 | 0.149", "2.05 | 1.17 | 1.563 | 0.612", "2.57 | 1.47 | (2.376) | 1.410", "3.11 | 1.78 | – | 2.548"]}, "host_crystal": {"primitive_cell_Å": ["0.0000 1.7799 -1.7799", "-1.7799 -1.7799 0.0000", "0.0000 1.7799 1.7799"], "supercell_matrix": [[-3, 0, 3], [-3, 0, -3], [-3, -6, -3]], "nearest_image_Å": 10.7, "means_over_directions_in_r²SCAN": {"optical_permittivity": 5.78, "static_permittivity": 5.78}, "masses_of_one_band_and_valley_in_HSE06": {"electron": {"density_of_states": 0.48, "harmonic_mean": 0.37}, "hole": {"density_of_states": 0.61, "harmonic_mean": 0.33}}}, "notes_on_the_results": {"notes_with_values_in_HSE06_unless_they_name_another_method": ["In r²SCAN the level lies outside the gap, so one of the two charges would give up its carrier to a band."]}, "run_times": ["HSE06 relaxation and search for lower electronic states in our DFT code, 3 runs (216 atoms): 22 to 25 s each on one H100.", "HSE06 in our DFT code: both charges' relaxations, the points of both curves, and the searches for lower electronic states (216 atoms): 182 s on one H100.", "HSE06 relaxation of the perfect supercell, and band edges in the primitive cell, in our DFT code (216 atoms): 9 s on one H200.", "HSE06 electron–phonon couplings with the band edges in our DFT code (216 atoms): 108 s on one H100.", "DD-r²SCAN in our DFT code: both charges' relaxations, the points of both curves, and the searches for lower electronic states (216 atoms): 228 s on one H100.", "DD-r²SCAN relaxation of the perfect supercell, and band edges in the primitive cell, in our DFT code (216 atoms): 15 s on one H200.", "HISS in our DFT code: both charges' relaxations, the points of both curves, and the searches for lower electronic states (216 atoms): 226 s on one H100.", "HISS relaxation of the perfect supercell, and band edges in the primitive cell, in our DFT code (216 atoms): 27 s on one H200.", "r²SCAN in our DFT code: both charges' relaxations, the points of both curves, and the searches for lower electronic states (216 atoms): 1,479 s on 32 vCPUs (Intel Xeon Platinum 8488C).", "r²SCAN relaxation of the perfect supercell, and band edges in the primitive cell, in our DFT code (216 atoms): 27 s on 32 vCPUs (Intel Xeon)."]}